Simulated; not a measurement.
{"formula": "MgZn3Se4", "space_group": "P-43m", "property": "a dopant's or impurity's charge states, levels and formation energy", "of": {"defect": "K on Mg's site"}, "series": ["Guests on Mg's site in MgZn3Se4 (P-43m)", "K on Mg's site in different crystals"], "results": {"r²SCAN": {"method": {"name": "r²SCAN supercell at one k-point, searched from several starting structures in PBEsol, corrected for its size, and set against HSE06's band edges, with the energies of the states that are stable or nearly so from a larger supercell of 96 atoms", "program": "VASP 6.6.1 for the supercells and the alignment of the band edges, and our DFT code for the host's permittivities, gap in HSE06 and competing phases, with our own scripts for the search, the relaxations and the size correction", "known_error": "As it's run here, 23 levels of single acceptors were 0.20 eV from measured ones on average, or 48% of their mean depth, and mostly too deep. It gave no value for 1 more, which may be the harder ones. The tests of the method as it's run here weren't blind: the calculation, and our rules for which values count, were refined after results on those cases had been seen, though nothing was fitted to them. With earlier builds and no larger supercell, a blind test missed our pass mark on 15 acceptors, whose depths were 0.20 eV from measured ones on average (75% of the mean depth), and mostly too large. Localised holes have come out as much as 0.8 eV too deep, which for Zn in Ga₂O₃ was 108% of the measured depth. Formation energies were checked only for 8 interstitial 3d metals in Si, and were 0.43 eV (16%) from measured ones on average, and mostly too low.", "formation_energies": "They are VASP's, all lowered by 0.01 eV, which is our DFT code's difference from it on single points at a charge of −1, each with its own elements. That is because VASP's PAW files here are lighter."}, "values": {"host_band_gap_in_HSE06_eV": 2.64, "stable_charges": [1, 0, -1], "transition_levels": [{"charges": "+1/0", "above_valence_band_eV": null, "below_conduction_band_eV": null}, {"charges": "0/-1", "rests_on": "the carrier's orbital in the distorted cell without it, which avoids self-interaction", "above_valence_band_eV": 0.92, "below_conduction_band_eV": 1.72, "kind": "hole localised at the defect"}], "formation_energy_with_fermi_level_at_valence_band_top_eV": {"+1": 1.99, "0": 2.28}, "formation_energy_with_fermi_level_in_mid_gap_eV": 1.88, "growth_for_these_energies": {"favours_the_defect": "most", "chemical_potentials_from_elements_at_0_K_eV": {"K": -2.18, "Mg": -2.81}, "in_equilibrium_with": ["the phases into which the crystal would decompose, in its place", "solid ZnSe from the Materials Project", "solid K₂Se₃ from the Materials Project", "solid K₂Zn₃Se₄ from the Materials Project", "solid MgSe from the Materials Project"]}, "unpaired_electrons": {"+1": 0, "0": 1, "-1": 0}, "capture_of_a_carrier": {"charge_before": 0, "captures": "electron", "zero_phonon_line_eV": 1.72, "relaxation_energy_eV": 0.31, "mean_phonon_energy_meV": 21, "huang_rhys_factor": 15.1, "classical_barrier_to_nonradiative_capture_eV": 1.57, "emission_peak_if_radiative_eV": 1.41, "emission_width_at_300_K_eV": 0.31}}, "bader_charges": {"method": "Bader's partition of r²SCAN's density in our DFT code, on VASP's structures and spins, in units of e. They are usually much smaller than formal charges.", "by_the_cell's_charge": {"+1": {"guest": 0.8, "atom_that_it_replaces": 1.64, "nearest_neighbours": [{"element": "Zn", "count": 1, "mean_charge": 0.8, "in_the_perfect_crystal": 0.84}, {"element": "Se", "count": 4, "mean_charge": -0.77, "in_the_perfect_crystal": -1.04}]}, "−1": {"guest": 0.76, "atom_that_it_replaces": 1.64, "nearest_neighbours": [{"element": "Se", "count": 4, "mean_charge": -0.94, "in_the_perfect_crystal": -1.04}]}}}, "second_code": {"method": "Our DFT code repeated the stable states in r²SCAN as single points on VASP's structures and spins, with its own PAW files and its own energies of the elements. It then searched each for a lower electronic state, with the spin free and the atoms held. The structures, the band edges, any change in a larger supercell and any hydrogen-like estimate are taken from the first calculation, so those aren't checked. For a localised carrier only the closed shell at its structure was repeated, since its energy is taken from that.", "levels_above_valence_band": {"(0/−1)": {"VASP_eV": 0.92, "dft_eV": 0.92, "difference_as_percent_of_the_gap": -0.1}}, "formation_energy_from_the_elements_in_mid_gap": {"VASP_eV": 2.52, "dft_eV": 2.51, "difference_as_percent": -0.2}, "search_by_charge": {"+1": "It found no state more than 0.05 eV lower.", "−1": "It found no state more than 0.05 eV lower."}}}, "HSE06": {"method": {"name": "HSE06 supercell at one k-point, with the atoms relaxed from where r²SCAN left them after a search in PBEsol, and corrected for its size, with r²SCAN's changes of energy in a larger supercell of 96 atoms", "program": "Our DFT code, after the semilocal runs in VASP 6.6.1, with our own scripts for the search, the relaxations and the size correction", "known_error": "As it's run here, 22 levels of single acceptors were 0.12 eV from measured ones on average, or 29% of their mean depth. It gave no value for 2 more, which may be the harder ones. The tests of the method as it's run here weren't blind: the calculation, and our rules for which values count, were refined after results on those cases had been seen, though nothing was fitted to them. It usually binds a localised hole less deeply than the study in r²SCAN does."}, "values": {"host_band_gap_eV": 2.64, "stable_charges": [1, -1], "further_charges_may_be_stable": true, "transition_levels": [{"charges": "+1/-1", "above_valence_band_eV": 0.64, "below_conduction_band_eV": 1.99}]}}, "DD-RSH-CAM": {"method": {"name": "DD-RSH-CAM supercell at one k-point, with the atoms relaxed from where r²SCAN left them after a search in PBEsol, and corrected for its size, with r²SCAN's changes of energy in a larger supercell of 96 atoms", "program": "Our DFT code, after the semilocal runs in VASP 6.6.1, with our own scripts for the search, the relaxations and the size correction", "known_error": "As it's run here, 20 levels of single acceptors were 0.53 eV from measured ones on average, or 122% of their mean depth, and mostly too deep. We count that as a miss. It gave no value for 4 more, which may be the harder ones. The tests of the method as it's run here weren't blind: the calculation, and our rules for which values count, were refined after results on those cases had been seen, though nothing was fitted to them. Localised holes have come out over 1 eV too deep, which for Li in MgO is over 150% of the measured depth."}, "values": {"host_band_gap_eV": 3.37, "stable_charges": [1, -1], "further_charges_may_be_stable": true, "transition_levels": [{"charges": "+1/-1", "above_valence_band_eV": 0.96, "below_conduction_band_eV": 2.42}]}}}, "formation_energy_from_the_elements_in_mid_gap": {"about": "The guest comes from its element at 0 K, and any atom that it replaces returns to its own, so no compound limits their chemical potentials. The Fermi level is in the middle of HSE06's gap, and each method has its own lowest charge there. The elements have r²SCAN's structures and magnetic orders in each method, but for weak moments and moves worth under 0.05 eV, and any change that r²SCAN found in a larger supercell is added in each. Unless it's noted otherwise, the r²SCAN and rev-vdW-DF2 values are VASP's, shifted by our DFT code's difference from it on single points in r²SCAN. The HSE06 value comes from the same code and supercells as its levels, with no dispersion forces. The rev-vdW-DF2 value comes from single points in VASP on r²SCAN's structures and spins, at each charge within 0.5 eV of the lowest in r²SCAN. HSE06's and rev-vdW-DF2's formation energies haven't been checked against measurements.", "r²SCAN": {"program": "VASP, shifted towards our DFT code", "charge": -1, "energy_eV": 2.51}, "HSE06": {"program": "our DFT code", "charge": -1, "energy_eV": 2.64, "by_charge_with_fermi_level_at_valence_band_top_eV": {"+1": 2.67, "−1": 3.96}}, "rev-vdW-DF2": {"program": "VASP, shifted towards our DFT code", "charge": -1, "energy_eV": 2.51}, "agreement": {"on_the_sign": "they agree", "spread_eV": 0.13, "spread_as_percent_of_the_mean_size": 5}}, "explaining_quantities": {"about": "These are for the first supercell, and the charges that came out stable, except those whose energy is only an estimate. Each functional relaxes from the last one's structure, and stops once it's predicted to gain under 8 meV more (16 in r²SCAN, after its first step), so distances may be a few hundredths of an Å off its own minimum, or still the last one's. One k-point can split bonds that should be equal, by as much as 6% for a soft centre in a narrow gap, and so a splitting of that size doesn't show a real distortion. A guest's move off its site may be false too. Orbitals are Kohn–Sham ones at the supercell's one k-point, which misses the band edges, and count from that functional's own valence-band top with no correction for the cell's charge, so they aren't transition levels. The nearest atoms needn't all be bonded.", "host_band_edges_on_r²SCAN's_structure_with_the_mean_potentials_aligned": {"r²SCAN": {"valence_band_top_eV": 0.0, "conduction_band_bottom_eV": 2.12}, "HSE06": {"valence_band_top_eV": -0.35, "conduction_band_bottom_eV": 2.29}}, "host_static_permittivity_in_r²SCAN_principal_values": [8.8, 8.8, 8.8], "r²SCAN": {"moments_and_shares": "within VASP's atomic spheres", "nearest_atoms_of_the_replaced_atom_Å": {"Se": [2.54, 2.54, 2.54, 2.54]}, "by_charge": {"+1": {"nearest_atoms_Å": {"Se": [2.95, 2.98, 3.13, 3.18], "Zn": [3.59, 3.62]}, "guest_off_its_site_Å": 1.28, "largest_move_of_a_host_atom_Å": 1.6, "the_cell's_moment_μB": 0, "highest_filled_orbital": {"eV": -0.07, "percent_on_the_guest": 2}, "lowest_empty_orbital": {"eV": 1.89, "percent_on_the_guest": 8}}, "0": {"nearest_atoms_Å": {"Se": [2.83, 2.92, 2.93, 2.94]}, "guest_off_its_site_Å": 0.48, "largest_move_of_a_host_atom_Å": 0.77, "percent_of_the_trapped_carrier_on_the_guest": 7}, "-1": {"nearest_atoms_Å": {"Se": [2.9, 2.9, 2.91, 2.91]}, "guest_off_its_site_Å": 0.08, "largest_move_of_a_host_atom_Å": 0.41, "the_cell's_moment_μB": 0, "highest_filled_orbital": {"eV": 0.19, "percent_on_the_guest": 4}, "lowest_empty_orbital": {"eV": 3.62, "percent_on_the_guest": 0}}}}, "HSE06": {"moments_and_shares": "Hirshfeld's and Voronoi's, in our DFT code", "nearest_atoms_of_the_replaced_atom_Å": {"Se": [2.54, 2.54, 2.54, 2.54]}, "by_charge": {"+1": {"nearest_atoms_Å": {"Se": [2.94, 2.98, 3.11, 3.14], "Zn": [3.6, 3.65]}, "guest_off_its_site_Å": 1.27, "largest_move_of_a_host_atom_Å": 1.61, "the_cell's_moment_μB": 0, "highest_filled_orbital": {"eV": -0.12, "percent_on_the_guest": 2}, "lowest_empty_orbital": {"eV": 2.62, "percent_on_the_guest": 7}}, "-1": {"nearest_atoms_Å": {"Se": [2.86, 2.86, 2.88, 2.88]}, "guest_off_its_site_Å": 0.09, "largest_move_of_a_host_atom_Å": 0.38, "the_cell's_moment_μB": 0, "highest_filled_orbital": {"eV": 0.11, "percent_on_the_guest": 4}, "lowest_empty_orbital": {"eV": 4.19, "percent_on_the_guest": 0}}}}, "DD-RSH-CAM": {"moments_and_shares": "Hirshfeld's and Voronoi's, in our DFT code", "nearest_atoms_of_the_replaced_atom_Å": {"Se": [2.53, 2.53, 2.53, 2.53]}, "by_charge": {"+1": {"nearest_atoms_Å": {"Se": [2.92, 2.97, 3.09, 3.12], "Zn": [3.58, 3.62]}, "guest_off_its_site_Å": 1.27, "largest_move_of_a_host_atom_Å": 1.6, "the_cell's_moment_μB": 0, "highest_filled_orbital": {"eV": -0.08, "percent_on_the_guest": 2}, "lowest_empty_orbital": {"eV": 3.19, "percent_on_the_guest": 7}}, "-1": {"nearest_atoms_Å": {"Se": [2.87, 2.87, 2.88, 2.89]}, "guest_off_its_site_Å": 0.09, "largest_move_of_a_host_atom_Å": 0.4, "the_cell's_moment_μB": 0, "highest_filled_orbital": {"eV": 0.17, "percent_on_the_guest": 4}, "lowest_empty_orbital": {"eV": 4.91, "percent_on_the_guest": 0}}}}}, "structure": {"host": {"relaxed_in": "r²SCAN", "relaxed_by": "our DFT code", "cell": {"a": 5.738}, "sites": [["Mg", "1a", 0, 0, 0], ["Zn", "3c", 0, 0.5, 0.5], ["Se", "4e", 0.2562, 0.2562, 0.2562]], "starting_structure": "an ordered model of a disordered alloy, made by putting other elements into a structure from the Materials Project or the Crystallography Open Database and relaxing it with the learned potential PET-OMat"}, "defect_in_r²SCAN": {"supercell_vectors_Å": [[-5.738, -5.738, 5.738], [-5.738, 5.738, 5.738], [-5.738, 0.0, -11.475]], "the_16_nearest_atoms_from_the_guest_by_charge_Å": {"+1": [["Se", 0.49, 2.03, 2.08], ["Se", 0.56, -2.14, -1.99], ["Se", -2.38, 1.84, -0.89], ["Se", -2.35, -1.06, 1.86], ["Zn", 2.19, 0.67, -2.76], ["Zn", 2.15, -2.83, 0.7], ["Zn", -1.8, -2.34, -2.22], ["Se", 3.2, 1.89, -0.93], ["Se", 3.15, -1.0, 1.97], ["Zn", 1.84, 3.37, 0.62], ["Zn", 1.81, 0.55, 3.45], ["Zn", -1.06, 3.34, -2.24], ["Se", 0.37, 1.91, -3.69], ["Zn", -1.07, -2.41, 3.38], ["Se", 0.46, -3.86, 2.03], ["Zn", -3.97, 0.62, -2.22]], "0": [["Se", 1.58, 1.65, 1.68], ["Se", 1.22, -1.9, -1.84], ["Se", -1.9, 1.28, -1.82], ["Se", -1.88, -1.85, 1.29], ["Zn", 2.68, 2.75, -0.3], ["Zn", 2.68, -0.32, 2.78], ["Zn", -0.4, 2.75, 2.76], ["Zn", 2.52, -0.34, -3.13], ["Zn", -0.37, 2.6, -3.12], ["Zn", 2.54, -3.19, -0.3], ["Zn", -0.39, -3.18, 2.63], ["Zn", -3.22, -0.34, 2.59], ["Zn", -3.22, 2.6, -0.3], ["Se", 3.91, 1.15, -1.67], ["Se", 3.91, -1.75, 1.23], ["Se", 1.12, 3.99, -1.68]], "-1": [["Se", 1.71, 1.6, 1.7], ["Se", -1.69, 1.6, -1.72], ["Se", -1.63, -1.78, 1.63], ["Se", 1.63, -1.76, -1.65], ["Zn", 0.03, 2.84, 2.89], ["Zn", -2.91, 2.82, -0.05], ["Zn", 2.92, 2.82, 0.02], ["Zn", -0.02, 2.84, -2.92], ["Zn", -2.9, -0.15, 2.87], ["Zn", 2.9, -0.14, -2.89], ["Zn", 2.93, -0.07, 2.91], ["Zn", -2.92, -0.07, -2.93], ["Zn", -2.9, -3.02, 0.02], ["Zn", 2.91, -3.01, -0.06], ["Zn", -0.02, -3.03, 2.9], ["Zn", 0.04, -3.02, -2.93]]}}}, "notes": {"on all the methods": ["Charges from +1 to −1 were calculated, in a supercell of 48 atoms whose images lie 9.9 Å apart. There, at one mean-value k-point, away from Γ, VASP relaxed 37 defect structures with PBEsol, and then, with r²SCAN, the best at each charge that the defect held. A relaxation stops, often at its first step in the second functional, once it is predicted to gain under 4 meV more in the first or 8 meV in the second (16 after its first step), and that gain is counted. One that runs out of steps may have up to 50 meV left. The size correction (after Kumagai and Oba) uses a static permittivity of 8.8. Of the structures in PBEsol, 20 began from random distortions, at charges of +1, 0 and −1, and two of these came to no usable end. Where PBEsol left other forms near the best there, the lowest few were relaxed in r²SCAN too. Last, two in PBEsol began from the best structure of a nearby charge. That stage, with its finds carried to nearby charges, lowered the first supercell's own state by 0.51 eV at +1 and 0.05 eV at 0. Since the first supercell's size can decide between close structures, one more of them, at a charge of −1, was relaxed in r²SCAN in a larger one too. No clearly lower state came of that.", "This K has no valence electron left to give once the defect's charge is −1, so at +1 the further holes are on the host's atoms.", "Only the nearest neighbours are listed, so longer bonds may be left out.", "Every value leaves out spin–orbit coupling, which in r²SCAN narrows the host's gap by 0.12 eV (6%).", "The host was relaxed with its symmetry kept. On a coarser k-mesh that both codes took, VASP's gap with the supercell's PAW files differs from our DFT code's in HSE06 by −0.017 eV (−0.7%), and in DD-RSH-CAM by −0.040 eV (−1.2%).", "DD-RSH-CAM's share of exact exchange comes from the electronic permittivity in r²SCAN, and wasn't made self-consistent. Fitted to the screening in the random-phase approximation on r²SCAN's bands, its inverse range is 1.21 Å⁻¹.", "The search can still miss a lower structure. In 91 settled defects of a random sample, twelve further random starting structures at each charge that they held lowered the least energy at some Fermi level by over 0.1 eV in 11, in r²SCAN's first supercell. The median of those falls was 0.4 eV (17% of the gap), and the largest 1.9 eV. Counting unstable charges too, 27 of 424 states fell by over 0.1 eV. This record's values include no such further random structures.", "At a charge of 0, the stage with random starts replaced the search's earlier state, for a gain of under 0.5 eV. That earlier state didn't go on to any larger supercell or hybrid, where it could be the lower. ", "To scale any error here, 0.1 eV is 3.8% of this crystal's gap in HSE06. The tests and other runs of ours that the methods' notes cite mostly used earlier builds of the programs."], "on r²SCAN": ["Aligned by the mean electrostatic potential, HSE06's valence-band top lies 0.35 eV below r²SCAN's, and its conduction-band bottom 0.17 eV above r²SCAN's, whose gap is 2.12 eV with the supercell's settings. Unless it is said below, a deep level stays put while those edges move, so its depth changes by that edge's shift.", "With r²SCAN, VASP also relaxed the states that are stable or nearly so in a larger supercell, of 96 atoms whose images lie 14.1 Å apart, and corrected them likewise. That changed their energies by +0.05 eV at +1, 0.00 eV at 0, +0.02 eV at 0 with the hole trapped and +0.02 eV at −1. The results include those changes, while the structures and the relaxation that follows a capture are the first cell's. Any other charge takes the change of the nearest one that was repeated without a trapped carrier. Counting from the valence-band top, the first cell alone gave (+1/0) unsettled at 0.33 eV; (0/−1) at 0.92 eV.", "The level (+1/0) isn't settled, since if the localised hole comes out too deep, it comes out too near the valence band. The crossing (+1/−1) doesn't depend on that, and lies 0.61 eV above the valence-band top. At the level (0/−1) the hole is localised on a single Se (one with 1 K and 3 Zn neighbours). Its energy is taken from the orbital that it empties, in the distorted cell with that orbital filled, since r²SCAN would spread it out, and moves with the valence-band top from r²SCAN to HSE06.", "At a charge of −1, it has 4 Se at 2.90 Å, where Mg had 4 Se at 2.55 Å. At a charge of +1, it has 4 Se at 2.95 to 3.18 Å and 1 Zn at 3.59 Å, where Mg had 4 Se at 2.55 Å, and lies 1.3 Å off the site, and one Se atom has moved 1.6 Å away from the defect's site, and two Se have formed a bond of 2.36 Å. At a charge of 0 the defect has the localised hole. 62% of its orbital is on one Se, with 7% on one K nearby. The Se's 3 bonds to Zn, of 2.40 Å, lengthen by 0.11 Å, and its bond to K, of 2.90 Å, shortens by 0.06 Å. The Se moves 0.22 Å relative to those neighbours.", "These energies put the crystal 14 meV per atom above its competing phases of other formulas, which is within the functional's error, so it is taken as level with them, which narrows the chemical potentials' range or fixes them.", "At a charge of 0 the defect can capture an electron from the conduction-band bottom, which frees 1.72 eV. The atoms then move, by 5.6 amu^½ Å in mass-weighted distance, and give 0.31 eV to phonons, so the emission peaks at 1.41 eV. Of that relaxation, 0.09 eV is the correction for the cell's size, mostly for the ions' polarisation beyond it. The motion and its forces are only those within the cell. By the forces that set off that motion, the phonons' mean energy is 21 meV, and so the Huang–Rhys factor is 15. That makes the band 0.19 eV wide at half its height in the cold, and 0.31 eV at 300 K. The two states' parabolas cross 1.6 eV up, which is the classical barrier to capture without light. Any error in HSE06's gap passes into these energies. Stiff modes rule the phonons' mean energy, so the Huang–Rhys factor is a lower bound. In our tests of an earlier version of this method in GaN, emission peaks were 0.15 to 0.9 eV too low, or 4 to 26% of its gap.", "These numbers aren't settled, and are only for information. Counted from the valence-band top, the runs put the level (+1/0) at 0.29 eV.", "The supercell's shape and volume were held, and the strain around this K reaches its images, so the formation energies may be too high or too low.", "HSE06 often makes so wide a gap too narrow, by a few tenths of an eV or, in the widest, by over 2 eV, so levels may lie further from one edge or both than is given, and one just inside the true gap may be missed. The edges' error also passes into the formation energies of charged states, and of those with a shallow or localised carrier.", "The chemical potentials rest on energies at 0 K in r²SCAN, by our DFT code, of the elements, the host and any competing phases, each relaxed within its symmetry and searched for lower magnetic states in small cells. Those phases were picked from lists of known and predicted crystals by earlier calculations and learned potentials' estimates, so one may have been missed. Unmeasured cells that seem to be only the host with a little of the guest weren't counted.", "The potentials depend on a compound of which our lists have no measured structure. If it isn't really so stable, the defect would usually cost less."], "on HSE06": ["Our DFT code then relaxed the perfect cell and four of the defect's structures in HSE06, on the same lattice. The perfect cell's atoms hardly moved. The valence-band top and the gap of 2.64 eV are HSE06's by our DFT code for the crystal's own cell, whose atoms were relaxed likewise, but on a k-mesh and with its symmetry kept. That hardly changed the gap.", "At each structure's end our DFT code searched for a lower electronic state, with the net spin free. The atoms were held in that search, so it can miss a state that is lower only once they have moved. For the states that count it found none more than 0.03 eV lower.", "With r²SCAN, VASP also relaxed the states that are stable or nearly so in a larger supercell, of 96 atoms whose images lie 14.1 Å apart, and corrected them likewise. That changed their energies by +0.05 eV at +1, +0.02 eV at 0 and +0.02 eV at −1. HSE06 wasn't run in that cell, and its energies at those charges are given the same changes. Any other charge takes the change of the nearest one that was repeated without a trapped carrier. Where its own hole is spread and not trapped, that state takes the change of the one without it.", "As the Fermi level rises through the gap, the defect's charge goes from +1 to −1. (+1/−1) lies 0.64 eV above the valence-band top and 1.99 eV below the conduction-band bottom. It takes more than one electron at once, but there the charge 0 lies 0.09 eV higher, so near that a negative U isn't shown.", "Counting from the valence-band top, the study from r²SCAN's energies, in the same gap, has (+1/0) unsettled at 0.29 eV; (0/−1) at 0.92 eV. That study's energy at a charge of 0 isn't plain r²SCAN's, whose self-interaction tends to spread a carrier. The trapped hole's energy is taken from its orbital, as calculated in the same structure without that carrier.", "At a charge of −1, it has 4 Se at 2.87 Å, where Mg had 4 Se at 2.55 Å. At a charge of +1, it has 4 Se at 2.94 to 3.14 Å, where Mg had 4 Se at 2.55 Å, and lies 1.3 Å off the site, and one Se atom has moved 1.6 Å away from the defect's site, and two Se have formed a bond of 2.36 Å.", "The defect's own relaxation in HSE06 gained 0.01 eV at +1, 0.01 eV at 0 and 0.01 eV at −1. With self-interaction taken out, the study in r²SCAN traps a hole 0.92 eV from the valence-band top, at a charge of 0. Methods can differ by half an eV or more on such a carrier, even on one structure.", "The following capture's numbers are only for information, and aren't settled, since one of its two states isn't counted as stable. At a charge of 0 the defect can capture an electron from the conduction-band bottom, which frees 2.08 eV. The atoms then move, by 5.9 amu^½ Å in mass-weighted distance, and give 0.30 eV to phonons, so the emission peaks at 1.78 eV. Of that relaxation, 0.06 eV is the correction for the cell's size, mostly for the ions' polarisation beyond it. The motion and its forces are only those within the cell. By the forces that set off that motion, the phonons' mean energy is 21 meV, and so the Huang–Rhys factor is 15. That makes the band 0.19 eV wide at half its height in the cold, and 0.30 eV at 300 K. The two states' parabolas cross 2.6 eV up, which is the classical barrier to capture without light. Any error in HSE06's gap passes into these energies. This capture is at the level (0/−1), 0.56 eV above the valence-band top and 2.08 eV below the conduction-band bottom. That isn't among the levels above, since the state at a charge of 0 misses being stable by 0.09 eV where it comes nearest. In that state, with one unpaired electron and 59% of the atoms' spin on one Se, it has 4 Se at 2.87 to 2.93 Å, where Mg had 4 Se at 2.55 Å, and lies 0.5 Å off the site, and one Se atom has moved 0.8 Å away from the defect's site.", "HSE06 often makes so wide a gap too narrow, by a few tenths of an eV or, in the widest, by over 2 eV, so levels may lie further from one edge or both than is given, and one just inside the true gap may be missed."], "on DD-RSH-CAM": ["Our DFT code then relaxed the perfect cell and four of the defect's structures in DD-RSH-CAM, on the same lattice. The perfect cell's atoms moved by up to 0.02 Å, which gained 0.03 eV, and the defect's structures were given the same moves beforehand. The valence-band top and the gap of 3.37 eV are DD-RSH-CAM's by our DFT code for the crystal's own cell, whose atoms were relaxed likewise, but on a k-mesh and with its symmetry kept. That widened the gap by 0.01 eV. DD-RSH-CAM's share of exact exchange falls from 100% at short range to 17% at long range, which is the inverse of the crystal's electronic permittivity, and is half way between at 0.4 Å.", "At each structure's end our DFT code searched for a lower electronic state, with the net spin free. The atoms were held in that search, so it can miss a state that is lower only once they have moved. For the states that count it found none more than 0.03 eV lower.", "With r²SCAN, VASP also relaxed the states that are stable or nearly so in a larger supercell, of 96 atoms whose images lie 14.1 Å apart, and corrected them likewise. That changed their energies by +0.05 eV at +1, +0.02 eV at 0 and +0.02 eV at −1. DD-RSH-CAM wasn't run in that cell, and its energies at those charges are given the same changes. Any other charge takes the change of the nearest one that was repeated without a trapped carrier. Where its own hole is spread and not trapped, that state takes the change of the one without it.", "As the Fermi level rises through the gap, the defect's charge goes from +1 to −1. (+1/−1) lies 0.96 eV above the valence-band top and 2.42 eV below the conduction-band bottom. It takes more than one electron at once, but there the charge 0 lies 0.07 eV higher, so near that a negative U isn't shown.", "Counting from the valence-band top, the study from r²SCAN's energies, in HSE06's gap of 2.6 eV, has (+1/0) unsettled at 0.29 eV; (0/−1) at 0.92 eV. That puts (0/−1) 1.72 eV below HSE06's conduction-band bottom. That study's energy at a charge of 0 isn't plain r²SCAN's, whose self-interaction tends to spread a carrier. The trapped hole's energy is taken from its orbital, as calculated in the same structure without that carrier.", "At a charge of −1, it has 4 Se at 2.88 Å, where Mg had 4 Se at 2.53 Å. At a charge of +1, it has 4 Se at 2.92 to 3.12 Å, where Mg had 4 Se at 2.53 Å, and lies 1.3 Å off the site, and one Se atom has moved 1.6 Å away from the defect's site, and two Se have formed a bond of 2.35 Å.", "The defect's own relaxation in DD-RSH-CAM gained 0.03 eV at +1, 0.02 eV at 0 and 0.01 eV at −1. With self-interaction taken out, the study in r²SCAN traps a hole 0.92 eV from the valence-band top, at a charge of 0. Methods can differ by half an eV or more on such a carrier, even on one structure.", "The following capture's numbers are only for information, and aren't settled, since one of its two states isn't counted as stable. At a charge of 0 the defect can capture an electron from the conduction-band bottom, which frees 2.48 eV. The atoms then move, by 6.2 amu^½ Å in mass-weighted distance, and give 0.35 eV to phonons, so the emission peaks at 2.13 eV. Of that relaxation, 0.06 eV is the correction for the cell's size, mostly for the ions' polarisation beyond it. The motion and its forces are only those within the cell. By the forces that set off that motion, the phonons' mean energy is 21 meV, and so the Huang–Rhys factor is 16. That makes the band 0.20 eV wide at half its height in the cold, and 0.33 eV at 300 K. The two states' parabolas cross 3.2 eV up, which is the classical barrier to capture without light. Any error in DD-RSH-CAM's gap passes into these energies. This capture is at the level (0/−1), 0.89 eV above the valence-band top and 2.48 eV below the conduction-band bottom. That isn't among the levels above, since the state at a charge of 0 misses being stable by 0.07 eV where it comes nearest. In that state, with one unpaired electron and 64% of the atoms' spin on one Se, it has 4 Se at 2.88 to 2.93 Å, where Mg had 4 Se at 2.53 Å, and lies 0.5 Å off the site, and one Se atom has moved 0.9 Å away from the defect's site."]}, "run_times": ["HSE06 single point, with a search for lower states, in our DFT code, 2 runs (48 atoms): 49 to 113 s each on 8 vCPUs (AMD EPYC).", "HSE06 relaxation, with a search for lower states, in our DFT code, 5 runs (48 atoms): 54 to 475 s each on 8 vCPUs (AMD EPYC, Intel Xeon).", "HSE06 band edges of the host in our DFT code (8 atoms): 8 s on 16 vCPUs (AMD EPYC).", "HSE06 relaxation of the host's own cell in our DFT code (8 atoms): 14 s on 8 vCPUs (AMD EPYC).", "HSE06 band edges of the host in our DFT code (8 atoms): 13 s on 8 vCPUs (AMD EPYC).", "DD-RSH-CAM single point, with a search for lower states, in our DFT code, 2 runs (48 atoms): 64 to 151 s each on 8 vCPUs (AMD EPYC).", "DD-RSH-CAM relaxation, with a search for lower states, in our DFT code, 5 runs (48 atoms): 108 to 678 s each on 8 vCPUs (AMD EPYC, Intel Xeon).", "DD-RSH-CAM band edges of the host in our DFT code (8 atoms): 13 s on 16 vCPUs (AMD EPYC).", "DD-RSH-CAM relaxation of the host's own cell in our DFT code (8 atoms): 32 s on 8 vCPUs (Intel Xeon).", "DD-RSH-CAM band edges of the host in our DFT code (8 atoms): 18 s on 8 vCPUs (Intel Xeon).", "HSE06 single point of a reference in our DFT code, 2 runs (1 to 2 atoms): 9 to 17 s each on 8 vCPUs (AMD EPYC).", "r²SCAN single point, with a search for lower states, in our DFT code, 4 runs (48 atoms): 34 to 97 s each on 8 vCPUs (AMD EPYC, Intel Xeon).", "r²SCAN single point of a reference in our DFT code, 2 runs (1 to 2 atoms): 3 s each on 8 vCPUs (AMD EPYC)."]}